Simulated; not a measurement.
{"material": "amorphous As₃₈Se₃₇Te₂₅", "family": "infrared chalcogenide glasses", "design": {"base": "Se", "second": "Te", "second_percent": 25, "third": "As", "third_percent": 38, "fourth": null, "fourth_percent": 0}, "nominal_atomic_percent": {"As": 38.0, "Se": 37.0, "Te": 25.0}, "method": "One cell of this glass, which learned potentials quenched from the melt and DFT then relaxed. One cell's values scatter about the glass's. The melts were cooled under a load, which was chosen to bring six trial glasses near their measured densities. So fast a quench leaves more disorder than a real glass has, and the composition may really crystallise or unmix. VASP then calculated the cells in r²SCAN+rVV10 at one k-point, without spin. A cell counts as relaxed if no force is over 0.15 eV/Å. A learned potential proposes how the ions follow a strain or a field, and directions in which it slides are pinned. That can leave one cell's modulus a fifth too high. The moduli are Voigt's averages, an upper bound. Neighbours are counted within 0.4 Å of the sum of their covalent radii but not across four-membered rings, and their means are over the atoms. The mean bond length averages each kind of bond's median. The formation energy is from the elements' crystals and molecules, whose runs had their own cutoff and k-meshes, with no correction. The electrons' responses are plain r²SCAN's. The spectrum is of independent electrons on a finer mesh, with the empty bands raised by HSE06's shift. Tauc's line is fitted where α is 100,000 to 400,000 per cm. The index is at 1550 nm, from that spectrum alone. The index leaves out the defects' absorption, below the Tauc gap or under 0.25 eV in r²SCAN. A nearly gapless cell's index can be a fifth from the others'.", "check_against_measurements": {"summary": "Against measurements on chalcogenide films and glasses, this method's mean error, and its root-mean-square error in a change, were: density 3% low and 4% (32 cases, and 1 with no value); Young's modulus 14% low and 20% (32 cases); index 7% high and 11% (18 cases); dielectric constant κ 4% high and 24% (8 cases, and 2 with no value); Tauc gap 22% low and 29% (27 cases). Over amorphous materials of all sorts, they were 1% high and 2% for 50 bond lengths, and 1% high and 13% for 53 coordination numbers. Between like materials the Tauc gap did no better than predicting no change. There were too few cases to judge dielectric constant κ. No formation energy or thermal conductivity was compared.", "properties": {"density": {"bar": "met", "least_change_taken_as_resolved": "10%"}, "Young's modulus": {"bar": "missed, with an error in a change of 20%, against a bar of 13% and 44% for predicting no change", "least_change_taken_as_resolved": "22%"}, "refractive index": {"bar": "missed, with an error in a change of 11%, against a bar of 3.5% and 22% for predicting no change", "least_change_taken_as_resolved": "13%"}, "mean bond length": {"bar": "missed, with an error in a change of 2.7% among films, against a bar of 2% and 22% for predicting no change", "least_change_taken_as_resolved": "4%"}, "mean coordination number": {"bar": "missed, with an error in a change of 13% (15% among films), against a bar of 10% and 69% for predicting no change", "least_change_taken_as_resolved": "17%"}}, "failed": {"Tauc gap, between like materials": "an error in a change of 29%, against a bar of 9% and 24% for predicting no change"}}, "atoms_in_the_cell": {"As": 38, "Se": 37, "Te": 25}, "density_g_per_cm3": 4.902, "youngs_modulus_gpa": 17.93, "mean_coordination": 2.38, "mean_bond_length_angstrom": 2.521, "formation_energy_ev_per_atom": 0.025, "bulk_modulus_gpa": 16.212, "shear_modulus_gpa": 6.814, "failures": [], "structure_from_the_learned_potential": {"cubic_cell_side_angstrom": 14.396, "positions_angstrom": {"As": [[14.235, 1.838, 7.411], [8.352, 13.973, 9.862], [10.57, 9.28, 11.338], [10.41, 6.33, 1.71], [4.706, 9.788, 0.353], [3.792, 13.324, 1.539], [6.292, 3.476, 6.992], [11.708, 6.238, 13.926], [12.61, 10.688, 8.642], [10.69, 0.961, 0.976], [2.838, 4.278, 3.43], [1.109, 10.709, 14.047], [13.5, 8.909, 5.979], [8.971, 9.889, 13.214], [3.47, 5.03, 11.373], [1.046, 2.232, 1.361], [0.925, 9.285, 2.891], [11.73, 4.169, 7.843], [5.421, 10.99, 6.488], [11.311, 5.275, 10.048], [8.418, 10.58, 8.433], [0.098, 8.553, 13.312], [8.874, 6.086, 6.744], [5.522, 6.192, 2.08], [13.63, 5.295, 2.008], [14.39, 4.629, 10.625], [2.324, 6.122, 9.354], [14.003, 13.93, 0.061], [8.841, 9.522, 6.202], [1.571, 12.142, 9.962], [6.21, 6.256, 4.49], [2.246, 9.416, 7.132], [5.951, 11.774, 13.818], [5.58, 5.76, 7.762], [13.293, 8.034, 3.666], [2.992, 0.671, 8.062], [11.558, 13.497, 2.375], [5.916, 13.654, 2.794]], "Se": [[9.227, 8.549, 9.478], [8.633, 6.294, 4.333], [1.428, 0.954, 13.743], [12.268, 8.569, 14.316], [9.639, 6.622, 12.715], [1.127, 1.378, 9.469], [8.023, 1.923, 10.413], [7.133, 10.842, 11.946], [3.828, 11.006, 2.254], [2.978, 3.664, 1.087], [7.216, 10.675, 4.875], [8.692, 3.715, 7.126], [14.275, 11.038, 1.694], [13.644, 3.519, 0.376], [0.327, 10.076, 9.665], [0.258, 10.948, 5.578], [11.281, 6.228, 6.688], [9.843, 0.202, 8.067], [12.1, 0.576, 13.406], [6.459, 13.574, 8.435], [0.448, 4.386, 3.884], [3.366, 6.622, 3.333], [1.83, 1.64, 6.062], [4.09, 12.646, 12.615], [1.357, 4.891, 12.604], [3.462, 8.181, 9.114], [14.078, 4.27, 7.433], [14.156, 12.229, 12.755], [4.023, 9.291, 5.497], [6.239, 9.571, 8.263], [12.316, 3.594, 11.455], [13.189, 6.736, 10.318], [2.782, 12.629, 7.89], [1.09, 7.491, 6.316], [3.375, 4.795, 7.665], [11.541, 4.74, 3.088], [5.844, 3.878, 4.645]], "Te": [[6.605, 1.517, 1.663], [10.959, 10.883, 5.407], [6.554, 5.147, 10.136], [6.452, 7.62, 11.342], [3.349, 10.575, 11.198], [13.089, 0.834, 3.668], [7.383, 0.277, 6.225], [4.669, 0.091, 4.959], [9.471, 13.438, 3.938], [12.042, 0.334, 9.43], [1.539, 7.552, 0.868], [6.227, 1.57, 12.197], [8.332, 4.704, 1.394], [8.852, 1.76, 3.706], [11.313, 1.952, 5.407], [10.444, 11.974, 13.763], [11.223, 11.73, 10.629], [6.667, 8.525, 1.575], [2.193, 14.016, 3.455], [8.663, 4.282, 13.054], [11.234, 9.487, 3.02], [13.301, 12.955, 7.551], [8.552, 14.022, 0.087], [4.198, 7.105, 12.901], [3.96, 2.133, 10.816]]}}, "structure_relaxed_by_dft": {"cubic_cell_side_angstrom": 14.479, "positions_angstrom": {"As": [[14.334, 1.74, 7.403], [8.475, 14.163, 9.875], [10.727, 9.456, 11.453], [10.323, 6.439, 1.613], [4.807, 9.7, 0.167], [3.684, 13.016, 1.637], [6.186, 3.677, 6.88], [11.713, 6.332, 13.974], [12.696, 10.833, 8.703], [10.812, 1.031, 1.082], [2.816, 4.525, 3.472], [1.14, 10.698, 14.155], [13.459, 8.992, 6.035], [9.147, 10.103, 13.332], [3.453, 4.892, 11.352], [1.121, 2.315, 1.538], [0.976, 9.27, 2.897], [11.66, 4.179, 7.861], [5.58, 11.044, 6.623], [11.386, 5.178, 10.131], [8.491, 10.608, 8.544], [0.061, 8.578, 13.387], [8.832, 6.183, 6.697], [5.717, 6.237, 1.977], [13.639, 5.416, 1.907], [0.084, 4.67, 10.581], [1.825, 6.521, 8.572], [14.084, 13.971, 0.225], [8.988, 9.518, 6.323], [1.629, 12.184, 10.105], [6.295, 6.379, 4.377], [2.218, 9.738, 7.114], [6.024, 11.78, 13.875], [5.437, 5.972, 7.694], [13.382, 8.045, 3.702], [2.984, 0.749, 8.266], [11.589, 13.577, 2.465], [5.859, 13.472, 2.803]], "Se": [[9.344, 8.635, 9.672], [8.731, 6.348, 4.282], [1.488, 0.872, 14.1], [12.328, 8.667, 14.417], [9.667, 6.771, 12.72], [1.001, 1.362, 9.543], [7.924, 1.955, 10.473], [7.313, 10.946, 12.01], [4.028, 10.676, 2.23], [3.028, 3.806, 1.152], [7.29, 10.487, 4.931], [8.608, 3.812, 7.108], [14.376, 11.057, 1.727], [13.774, 3.478, 0.477], [0.285, 10.175, 9.764], [0.341, 10.915, 5.645], [11.23, 6.366, 6.931], [9.871, 0.598, 8.096], [12.246, 0.598, 13.573], [6.661, 13.517, 8.399], [0.404, 4.708, 3.847], [3.488, 6.821, 3.262], [2.03, 1.627, 6.236], [4.214, 12.66, 12.603], [1.343, 4.809, 12.607], [3.342, 8.16, 9.212], [14.011, 4.156, 7.329], [14.362, 12.382, 12.922], [4.05, 9.491, 5.581], [6.325, 9.573, 8.415], [12.58, 3.551, 11.471], [13.203, 6.736, 10.335], [2.847, 12.717, 8.056], [1.219, 7.646, 6.322], [3.32, 4.837, 7.656], [11.532, 4.948, 3.062], [5.904, 3.992, 4.51]], "Te": [[6.386, 1.307, 1.734], [11.056, 10.909, 5.412], [6.626, 5.27, 9.975], [6.347, 7.548, 11.451], [3.328, 10.543, 11.307], [13.147, 0.726, 3.83], [7.418, 0.264, 6.235], [4.656, 14.131, 5.066], [9.355, 13.508, 3.906], [12.135, 0.475, 9.393], [1.565, 7.626, 0.833], [6.508, 1.645, 12.611], [8.357, 4.672, 1.229], [8.907, 1.794, 3.626], [11.258, 2.13, 5.3], [10.641, 12.254, 13.734], [11.216, 11.93, 10.618], [6.904, 8.487, 1.221], [2.177, 13.692, 3.641], [8.675, 4.423, 12.939], [11.331, 9.505, 3.004], [13.247, 13.105, 7.56], [8.681, 14.16, 0.158], [4.524, 6.348, 13.215], [3.918, 2.314, 11.936]]}}, "run_times": ["melt and quench on a learned NEP in LAMMPS, and an anneal on PET-MAD-S 1.6, 6 runs (100 atoms): 778 to 1,245 s each on 4 vCPUs (AMD EPYC, Intel Xeon).", "r²SCAN+rVV10 relaxation in VASP, 6 runs (100 atoms): 669 to 1,656 s each on 16 vCPUs (AMD EPYC, Intel Xeon).", "r²SCAN response to a field in VASP, with no result, 2 runs: 72 to 80 s each on 16 vCPUs (Intel Xeon).", "r²SCAN+rVV10 elastic constants in VASP, 6 runs (100 atoms): 690 to 1,148 s each on 16 vCPUs (AMD EPYC, Intel Xeon).", "HSE06 levels in VASP, 4 runs (100 atoms): 144 to 253 s each on 16 vCPUs (AMD EPYC, Intel Xeon).", "r²SCAN optical spectrum in VASP, 4 runs (100 atoms): 429 to 858 s each on 16 vCPUs (AMD EPYC, Intel Xeon).", "r²SCAN response to a field in VASP, 2 runs (100 atoms): 1,761 to 1,858 s each on 16 vCPUs (AMD EPYC).", "r²SCAN+rVV10 force constants in VASP, 2 runs (100 atoms): 474 to 525 s each on 16 vCPUs (AMD EPYC, Intel Xeon)."]}